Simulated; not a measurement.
{"material": "amorphous SiO₂/largely crystalline HfO₂ with an oxide layer of Ce", "family": "dipole layers between amorphous silica and largely crystalline hafnia", "design": {"dopant": "Ce", "codopant": null, "share": 50}, "added_cations_1e14_per_cm2": {"Ce": 7.26}, "method": "Learned potentials made this structure. NEP89 quenched the two films, and PET-MAD relaxed them, and then, with every mass set to 25 u, melted the middle of the stack at 5000 K, held it at 3200 K for 4.5 ps, cooled it to 1400 K in 9 ps and then to 100 K, and relaxed it. r²SCAN at 500 eV (PAW, Γ point, dipole correction) then relaxed it for up to 12 steps, towards 0.12 eV/Å. Atoms tagged 0 stayed where the potentials put them, and those tagged 2 moved as one body. The undoped stacks' and crystalline oxides' values were calculated beforehand in the DFT code, with the same PAW files. A threshold shift is the vacuum step of a blank, which is the same stack with a layer of HfO₂, less this stack's.", "check_against_measurements": "This method missed its check: for six elements, differences between mean shifts were 0.32 V off, where 0.25 was allowed and predicting no change gives 0.44. That supports a large change's direction, and not its size. The other quantities are unchecked. No measured shift was compared for Ce.", "limits": "There is no silicon channel, gate metal or fixed charge, and the layer was put at the interface by hand. The potentials have no explicit long-range electrostatics. PET-MAD's energies favour large dipoles more than r²SCAN's do, so it probably exaggerates differences between layers. The slab's free faces can set its gap. The melt's height is fixed by an assumed volume for each oxide, which the added thickness mostly repeats.", "note": "This is one small glass. Its step scatters from glass to glass by 0.6 to 1.2 V, depending on the layer, so only the mean of many is a prediction. A state's shares are as the DFT code divides it among the atoms, and another division would give other shares.", "zero_of_the_shifts": "The blank only adds HfO₂ to HfO₂, which should shift nothing, yet its vacuum step lies 0.26 ± 0.05 V from that of the stack with no layer, for an unknown cause. So the zero of these shifts is unsure by about that much, and those from the blank were mostly more negative than the measured ones.", "threshold_shift_of_all_cells_V": {"mean": -0.481, "standard_error": 0.057, "cells": 124, "mean_from_the_stack_with_no_layer": -0.22}, "r2SCAN": {"vacuum_step_hafnia_less_silica_eV": -0.908, "slab_gap_eV": 1.431, "highest_filled_state_shares": {"Si": 0.0, "O": 0.96, "Hf": 0.04, "Ce": 0.0}, "lowest_empty_state_shares": {"Si": 0.0, "O": 0.03, "Hf": 0.0, "Ce": 0.97}, "threshold_shift_V": -1.024, "largest_force_left_eV_per_angstrom": 0.244, "dopants": {"Ce": {"effective_coordination_number": 4.87, "oxygen_bond_angstrom": 2.208, "share_of_its_oxygens_on_Si": 0.34, "share_of_its_oxygens_on_Hf": 0.52}}, "Si_O_Si_bridges": 42, "oxygens_on_one_Si": 12, "O_O_bonds": 0}, "structure_from_the_learned_potentials": {"cell_angstrom": [10.5, 10.5, 29.0], "elements": "Si O O O O Si Si O O O Si O Si O O Si Si O Si Si O O O O O O O Si O O Si O O O O O O O Si O Si Si O O Si O Si O O O O Si O O O O Si O O O Si O O Si O O Si O O Si Si Si O Hf Hf O O O O O O O O Hf O Hf O O O O O Hf O Hf O Hf O O O O O Hf Hf O O Hf Hf O O O O O Hf Hf O O O O Hf Hf O O O O Hf Hf O O O O Hf Hf O O Hf Hf O Hf Hf O O O Hf O O O O Ce O O O O O Ce O Ce O Ce Ce O O O O O Ce Ce Ce O", "tags": "000001011011011100101010101100101100001101100101011011011110000110100100221222121111112221212121122121112212111222111122122112111222222112212211111111111111111111111111", "positions_angstrom": [[2.89, 8.423, 5.585], [7.888, 6.806, 5.933], [8.286, 2.009, 6.912], [9.665, 8.575, 5.437], [4.387, 8.602, 5.01], [6.401, 0.871, 14.38], [6.776, 9.222, 8.467], [4.147, 3.453, 9.58], [1.697, 6.806, 12.2], [8.072, 8.752, 7.603], [9.705, 0.522, 12.292], [10.49, 5.969, 10.318], [1.938, 3.24, 6.652], [7.371, 10.06, 9.711], [3.989, 1.266, 11.381], [8.968, 6.19, 9.74], [1.843, 8.073, 8.126], [3.144, 2.26, 6.173], [7.883, 9.001, 10.894], [1.388, 6.0, 6.127], [6.201, 2.097, 10.331], [4.971, 0.527, 5.42], [10.407, 0.199, 13.72], [1.742, 9.541, 5.228], [8.002, 5.314, 10.71], [8.966, 5.626, 8.122], [8.645, 9.811, 12.041], [1.751, 6.714, 13.844], [0.643, 9.047, 7.585], [0.4, 2.81, 6.348], [0.858, 1.207, 9.751], [2.182, 4.626, 5.889], [4.267, 9.293, 10.452], [7.807, 4.418, 13.594], [7.006, 9.18, 5.175], [5.868, 2.868, 5.864], [1.496, 6.551, 7.658], [10.315, 5.756, 5.83], [3.202, 10.413, 10.93], [6.062, 7.912, 9.178], [8.16, 8.385, 6.008], [5.404, 1.958, 11.761], [6.236, 1.0, 12.768], [10.125, 0.452, 5.957], [8.85, 5.644, 6.498], [1.473, 2.618, 10.415], [0.329, 9.528, 6.047], [1.912, 7.805, 9.736], [4.987, 1.571, 7.924], [0.052, 0.463, 10.91], [2.465, 9.932, 12.274], [9.874, 1.693, 6.929], [2.228, 0.288, 9.63], [6.53, 8.43, 11.626], [2.157, 7.042, 5.15], [4.718, 6.653, 11.136], [5.281, 8.041, 10.597], [2.395, 5.141, 10.336], [5.267, 6.831, 16.51], [5.635, 9.435, 7.34], [4.702, 1.822, 6.331], [6.578, 3.609, 8.226], [3.113, 8.473, 7.202], [1.513, 6.468, 10.638], [2.001, 3.797, 16.045], [1.97, 3.516, 8.237], [2.537, 3.677, 9.712], [10.328, 1.296, 8.414], [8.047, 4.34, 6.034], [5.475, 2.688, 9.019], [7.188, 3.207, 6.756], [5.518, 9.542, 5.726], [3.501, 2.108, 22.162], [0.0, 0.637, 23.556], [0.238, 4.831, 16.218], [6.996, 2.107, 22.167], [5.246, 4.595, 23.932], [5.252, 7.036, 23.983], [7.198, 7.132, 18.704], [5.252, 9.844, 23.928], [3.606, 0.761, 18.003], [5.272, 5.908, 19.867], [8.731, 8.8, 20.354], [3.485, 10.112, 19.819], [0.605, 6.53, 17.304], [0.048, 4.503, 19.877], [10.498, 4.635, 21.975], [10.495, 7.359, 22.17], [0.006, 9.886, 21.971], [8.211, 0.721, 19.747], [1.753, 9.841, 23.926], [5.115, 7.42, 18.449], [3.498, 4.636, 21.977], [3.552, 4.652, 19.796], [10.498, 2.11, 22.169], [7.266, 5.323, 19.873], [1.652, 5.84, 19.96], [3.499, 7.356, 22.173], [8.746, 4.595, 23.931], [9.241, 5.996, 19.505], [7.003, 7.354, 22.164], [1.779, 7.448, 18.773], [9.101, 7.254, 17.755], [5.307, 3.37, 20.363], [1.753, 1.783, 23.979], [3.501, 0.637, 23.554], [5.142, 0.307, 16.847], [8.745, 7.039, 23.99], [0.177, 3.741, 18.016], [7.048, 4.084, 18.365], [8.626, 3.525, 20.345], [3.505, 9.881, 21.972], [6.999, 5.889, 23.559], [8.747, 3.225, 22.458], [5.492, 0.655, 19.924], [10.133, 0.872, 18.016], [9.684, 3.405, 15.202], [5.089, 1.448, 15.15], [6.998, 0.639, 23.558], [8.748, 8.475, 22.455], [5.172, 8.608, 20.336], [1.746, 4.591, 23.931], [8.753, 9.848, 23.923], [3.41, 6.119, 18.194], [6.786, 2.217, 19.435], [1.748, 8.472, 22.455], [0.071, 8.621, 18.558], [1.651, 0.601, 19.712], [1.902, 8.671, 20.405], [5.246, 1.788, 23.985], [5.248, 3.227, 22.457], [5.252, 8.473, 22.456], [1.742, 7.034, 23.985], [6.999, 9.885, 21.974], [10.494, 5.887, 23.561], [6.925, 9.624, 19.816], [1.796, 3.349, 20.285], [1.75, 3.225, 22.455], [3.496, 5.887, 23.562], [8.79, 5.617, 16.563], [8.747, 1.788, 23.984], [7.0, 4.632, 21.976], [10.218, 10.205, 19.743], [6.496, 9.835, 14.942], [7.767, 1.571, 14.948], [5.196, 3.432, 12.37], [3.406, 8.652, 18.384], [2.092, 10.16, 14.378], [6.563, 1.655, 17.519], [8.7, 7.791, 10.132], [6.056, 9.326, 17.92], [5.652, 4.177, 15.558], [6.261, 6.554, 13.717], [5.214, 7.964, 14.72], [0.611, 5.588, 14.264], [3.822, 4.861, 16.278], [3.549, 3.515, 18.155], [1.752, 2.041, 17.942], [7.509, 3.683, 16.086], [8.857, 8.887, 16.55], [1.262, 0.704, 16.013], [9.199, 2.067, 12.341], [3.91, 9.486, 15.57], [3.225, 6.318, 14.459], [6.202, 5.292, 12.08], [9.612, 3.985, 13.041], [9.448, 0.258, 16.023], [1.383, 8.17, 14.455]]}, "structure_after_r2SCAN": {"cell_angstrom": [10.5, 10.5, 29.0], "elements": "Si O O O O Si Si O O O Si O Si O O Si Si O Si Si O O O O O O O Si O O Si O O O O O O O Si O Si Si O O Si O Si O O O O Si O O O O Si O O O Si O O Si O O Si O O Si Si Si O Hf Hf O O O O O O O O Hf O Hf O O O O O Hf O Hf O Hf O O O O O Hf Hf O O Hf Hf O O O O O Hf Hf O O O O Hf Hf O O O O Hf Hf O O O O Hf Hf O O Hf Hf O Hf Hf O O O Hf O O O O Ce O O O O O Ce O Ce O Ce Ce O O O O O Ce Ce Ce O", "tags": "000001011011011100101010101100101100001101100101011011011110000110100100221222121111112221212121122121112212111222111122122112111222222112212211111111111111111111111111", "positions_angstrom": [[2.89, 8.423, 5.585], [7.888, 6.806, 5.933], [8.286, 2.009, 6.912], [9.665, 8.575, 5.437], [4.387, 8.602, 5.01], [6.411, 0.5, 14.097], [6.776, 9.222, 8.467], [4.143, 3.528, 9.556], [1.488, 6.932, 12.127], [8.072, 8.752, 7.603], [9.586, 0.492, 12.115], [10.432, 5.888, 10.274], [1.938, 3.24, 6.652], [7.292, 10.02, 9.758], [4.043, 1.02, 11.018], [8.912, 6.127, 9.735], [1.843, 8.073, 8.126], [3.144, 2.26, 6.173], [7.772, 8.899, 10.91], [1.388, 6.0, 6.127], [6.199, 2.272, 10.352], [4.971, 0.527, 5.42], [10.374, 0.31, 13.509], [1.742, 9.541, 5.228], [7.994, 5.195, 10.71], [8.966, 5.626, 8.122], [8.564, 9.718, 12.032], [1.283, 6.83, 13.744], [0.643, 9.047, 7.585], [0.4, 2.81, 6.348], [0.864, 1.087, 9.697], [2.182, 4.626, 5.889], [4.251, 9.091, 10.085], [7.318, 4.068, 13.214], [7.006, 9.18, 5.175], [5.868, 2.868, 5.864], [1.496, 6.551, 7.658], [10.315, 5.756, 5.83], [3.221, 10.171, 10.687], [6.18, 7.788, 9.057], [8.16, 8.385, 6.008], [5.3, 1.794, 11.656], [6.261, 0.843, 12.516], [10.125, 0.452, 5.957], [8.85, 5.644, 6.498], [1.542, 2.457, 10.382], [0.329, 9.528, 6.047], [1.87, 7.752, 9.721], [4.987, 1.571, 7.924], [0.043, 0.308, 10.823], [2.643, 9.652, 12.094], [9.874, 1.693, 6.929], [2.168, 0.102, 9.481], [6.378, 8.299, 11.542], [2.157, 7.042, 5.15], [4.611, 6.485, 10.801], [5.26, 7.867, 10.383], [2.281, 5.044, 10.453], [4.894, 6.72, 16.131], [5.635, 9.435, 7.34], [4.702, 1.822, 6.331], [6.578, 3.609, 8.226], [3.113, 8.473, 7.202], [1.426, 6.432, 10.609], [1.592, 3.701, 15.674], [1.97, 3.516, 8.237], [2.508, 3.632, 9.724], [10.328, 1.296, 8.414], [8.047, 4.34, 6.034], [5.451, 2.719, 8.994], [7.188, 3.207, 6.756], [5.518, 9.542, 5.726], [3.098, 1.984, 21.755], [-0.403, 0.513, 23.148], [-0.191, 4.685, 15.861], [6.593, 1.983, 21.759], [4.842, 4.471, 23.524], [4.848, 6.912, 23.575], [6.771, 6.993, 18.342], [4.849, 9.72, 23.521], [3.289, 0.729, 17.69], [4.838, 5.804, 19.469], [8.382, 8.628, 19.928], [3.119, 10.028, 19.432], [0.178, 6.369, 16.942], [-0.37, 4.398, 19.482], [10.094, 4.511, 21.567], [10.092, 7.235, 21.762], [-0.398, 9.762, 21.563], [7.886, 0.565, 19.385], [1.35, 9.717, 23.518], [4.711, 7.328, 18.063], [3.094, 4.512, 21.569], [3.132, 4.583, 19.41], [10.095, 1.986, 21.761], [6.817, 5.19, 19.491], [1.227, 5.748, 19.54], [3.095, 7.232, 21.765], [8.343, 4.471, 23.523], [8.809, 5.862, 19.156], [6.599, 7.23, 21.756], [1.356, 7.359, 18.346], [8.644, 7.024, 17.375], [4.94, 3.272, 19.961], [1.349, 1.659, 23.571], [3.098, 0.513, 23.146], [4.837, 0.235, 16.599], [8.341, 6.915, 23.582], [-0.279, 3.582, 17.632], [6.676, 3.94, 17.99], [8.224, 3.371, 19.951], [3.101, 9.757, 21.564], [6.596, 5.765, 23.152], [8.344, 3.101, 22.05], [5.152, 0.53, 19.521], [9.785, 0.729, 17.63], [9.305, 3.358, 14.698], [5.181, 1.25, 14.856], [6.594, 0.515, 23.15], [8.345, 8.351, 22.047], [4.783, 8.504, 19.929], [1.343, 4.467, 23.523], [8.349, 9.724, 23.515], [2.995, 6.059, 17.807], [6.472, 2.108, 19.138], [1.344, 8.348, 22.047], [-0.34, 8.588, 17.969], [1.292, 0.511, 19.342], [1.364, 8.586, 19.968], [4.843, 1.664, 23.577], [4.844, 3.103, 22.05], [4.848, 8.349, 22.048], [1.339, 6.91, 23.577], [6.596, 9.761, 21.566], [10.09, 5.763, 23.153], [6.58, 9.486, 19.44], [1.387, 3.245, 19.863], [1.346, 3.101, 22.047], [3.092, 5.763, 23.154], [8.346, 5.386, 16.227], [8.343, 1.664, 23.577], [6.596, 4.508, 21.568], [9.889, 10.035, 19.368], [6.27, 9.409, 14.338], [7.786, 1.032, 14.796], [4.761, 3.135, 12.365], [3.001, 8.58, 18.005], [1.972, 10.197, 14.083], [6.288, 1.554, 17.215], [8.634, 7.706, 10.179], [5.718, 9.207, 17.527], [5.271, 3.978, 15.346], [5.67, 6.155, 13.391], [4.853, 7.799, 14.302], [0.146, 5.662, 13.993], [3.424, 4.793, 15.935], [3.153, 3.465, 17.769], [1.385, 1.973, 17.624], [7.095, 3.321, 15.765], [8.326, 8.522, 16.076], [1.136, 0.539, 15.821], [9.034, 2.002, 11.983], [3.695, 9.494, 15.236], [2.723, 6.384, 14.382], [5.836, 4.919, 11.776], [9.232, 3.99, 12.654], [9.442, -0.29, 15.775], [0.888, 8.285, 14.359]]}, "run_times": ["melt and quench of 2 cells with the learned potential PET-MAD, 64 runs (168 atoms): 2,114 to 5,692 s each on 4 vCPUs (AMD EPYC, Intel Xeon).", "r²SCAN relaxation, 128 runs (168 atoms): 595 to 18,327 s each on 16 vCPUs (AMD EPYC, Intel Xeon).", "HSE06 single point, 4 runs (168 atoms): 548 to 1,435 s each on 16 vCPUs (AMD EPYC, Intel Xeon)."]}